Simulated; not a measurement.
{"molecule": "Ru(CO)4(SMe2)", "what": "How tetracarbonyl(dimethyl sulfide)ruthenium ionises, takes up an electron and breaks into ions, in the gas", "formula": "C6H6O4RuS", "ligands": {"CO": "carbonyl", "SMe2": "dimethyl sulfide"}, "about": "Each species is calculated as one molecule in vacuum, in its lowest form found. Molecules are chosen to fill series, and some have never been made.", "series": ["The ions of M(CO)4(SMe2), in the gas", "The ions of Ru(CO)4L (L neutral), in the gas", "Ions by the loss of CO from M(CO)4(SMe2), in the gas", "Ions by the loss of CO from Ru(CO)4L (L neutral), in the gas", "Ions by the loss of SMe2 from M(CO)4(SMe2), in the gas", "Ions by the loss of L from Ru(CO)4L (L neutral), in the gas"], "method": {"program": "PySCF 2.15.1, with density fitting. Our own code converges most of its orbitals, by direct minimisation, moves the atoms, and does some of its sums in a faster order.", "structures": "Relaxed in ωB97X-D3(BJ) and def2-TZVP (def2-SVP on C and H past 12 atoms), with core potentials beyond Kr, and with diffuse s and p functions for an anion. Differences of its forces gave the harmonic vibrations. Hirshfeld's charges and spins rest on spherical, spin-restricted Hartree–Fock atoms in their ground configurations, with fractional fillings.", "search": "A neutral's shapes, conformers and spins were searched with the learned potential OrbMol-v2, and then with DFT. Each ion was relaxed in its likely spins, first in def2-SVP, from the neutral's structure, from forms that the potential proposed and, with up to 8 atoms, from stretched and bent ones. It's the lowest form that any start reached, even if its bonds changed. Other isomers weren't searched for, and may lie lower. DFT then also relaxed Ru(CO)4(SMe2)⁻ from the potential's forms with an S–C bond of the dimethyl sulfide broken. No neutral had such a start, so an affinity to one of those forms includes the energy of its change of bonds. Whatever its spin, such a further form is given only if, with the shared terms, it's over 0.05 eV below the first in ωB97M-V, and below it in another functional too.", "energies": "Differences of single points on those structures, with all electrons and scalar relativity (X2C), in x2c-TZVPPall with diffuse s, p and d functions (on H, x2c-TZVPall with a diffuse s). Each electronic state is the lowest found in ωB97X-D3(BJ), and the other methods start from it. Open shells are unrestricted, and so is a singlet where that was found to lower it. The main method is ωB97M-V, whose VV10 term is added after convergence, and B2GP-PLYP is a double hybrid. Each species has the spin that is lowest in ωB97M-V, unless all three other functionals put another lower. PBE0, and r²SCAN more so, tend to spread a hole or an extra electron too widely, which makes such ions too stable. An anion counts only if it holds its electron, in ωB97M-V and at its own structure, since the energy of one that doesn't depends on the basis.", "shared_terms": "Every method's value includes the same spin–orbit shift, from two-component X2C with Boettger's screening, in a split-valence basis, with 30% exact and 70% non-collinear Slater exchange, whose spin part is scaled where a transition metal's spin would otherwise change. In tests that scaling itself lowered a state by up to 0.14 eV (2% of an ionisation energy), and which states had it isn't recorded. The shift can also miss much of a degenerate level's lowering, which matters most in small radicals of heavy metals. Adiabatic values and thresholds are for 0 K, with the same unscaled zero-point energies. Vertical ones have none. An affinity is positive where the anion lies below the neutral.", "neutrals_whose_search_was_refined_in_PBE0-D3(BJ)_in_dft": ["Ru(CO)4(SMe2)", "Ru(CO)3(SMe2)", "CO", "Ru(CO)4", "Me2S"]}, "checks_against_measurements": ["On 24 measured vertical ionisation energies of transition metals' compounds (d⁰ and d¹⁰ halides and oxides, metallocenes and two carbonyls), ωB97M-V is off by a mean of 0.22 eV (2.3%), which passes the limit of 5% that was set beforehand, as do its trends. It had no case like this one, so this counts as unchecked.", "On 23 measured adiabatic ionisation energies of transition metals' compounds (small oxides, carbonyls, Cp compounds and three monofluorides), ωB97M-V is off by a mean of 0.22 eV (2.9%), which passes the limit of 5% that was set beforehand, as do its trends. It had no case like this one, so this counts as unchecked.", "On 36 measured adiabatic electron affinities of transition metals' compounds (mostly oxides and carbonyls, with only two halides), ωB97M-V is off by a mean of 0.20 eV (9.8%), which passes the limit of 12% that was set beforehand, as do its trends. It had no case like this one, so this counts as unchecked.", "On 14 measured vertical detachment energies (two thirds of them of metal halides' closed-shell anions), ωB97M-V is off by a mean of 0.13 eV (2.7%), but that is too few to judge. It gave no value for 1 more. Its mean signed error is -2.0%, and its largest is 0.22 eV. Its differences between related molecules are 17% off, and 5 of the 5 that are clearly not zero have the right sign. The other methods' mean errors are PBE0-D3(BJ) 11.1% on 14, r²SCAN-D4 15.0% on 14, B2GP-PLYP-D3(BJ) 5.4% on 14, CCSD(T) 1.2% on 14.", "On 16 measured thresholds of dissociative ionisation (of halomethanes, three hydrides and three carbonyls), ωB97M-V is off by a mean of 0.25 eV (2.1%), which passes the limit of 3% that was set beforehand, as do its trends. It had no case like this one, so this counts as unchecked.", "Vertical affinities and the other thresholds have no check of their own."], "check_of_the_search": "120 of these molecules, of up to 25 atoms, were drawn at random and calculated again from other starts, with twice the search. Of 63 main-group ones, 59 kept their ionisation energies and adiabatic affinity within 0.05 eV (about 0.5% of an ionisation energy), and in 1 a value changed by over 0.2 eV or only one search found the ion. Of 57 with a transition metal, 54 kept their ionisation energies and adiabatic affinity within 0.05 eV (about 0.5% of an ionisation energy), and in none a value changed by over 0.2 eV or only one search found the ion.", "check_in_a_second_code": "Psi4 1.11 repeated ωB97M-V's single points for 56 small molecules drawn at random, from its own first guess and with no search for the electronic state. Of 99 adiabatic ionisation energies and affinities, 88 agree within 0.02 eV (about 0.2% of an ionisation energy, or 1% of an affinity), and 9 differ by over 0.1 eV. In 8 of those Psi4's total energies are the higher, as they would be if it stopped in a higher state. The median difference is 0.3 meV. ", "doubts": ["Some of these results are doubtful; see the notes after them."], "ionisation": {"vertical_ionisation_energy": {"eV": {"ωB97M-V": 7.63, "PBE0-D3(BJ)": 7.74, "r²SCAN-D4": 7.8, "B2GP-PLYP-D3(BJ)": 7.99}, "agreement": "They agree on its sign, and span 0.36 eV (5% of ωB97M-V's).", "of_which_eV": {"spin–orbit": -0.02}}, "adiabatic_ionisation_energy": {"eV": {"ωB97M-V": 6.63, "PBE0-D3(BJ)": 6.79, "r²SCAN-D4": 6.94, "B2GP-PLYP-D3(BJ)": 7.07}, "agreement": "They agree on its sign, and span 0.44 eV (7% of ωB97M-V's).", "of_which_eV": {"zero-point": 0.01, "spin–orbit": 0.0}}, "the_ion's_relaxation_from_the_neutral's_structure_in_ωB97M-V_eV": -1.03, "the_orbital_that_is_emptied_in_ωB97M-V": {"percent_on": {"Ru 4d": 49, "C 2p": 21, "O 2p": 15, "C 2s": 10, "beyond the free atoms' filled and partly filled shells": 5}, "rms_radius_Å": 1.8, "without_that_electron_it_is_a": "doublet"}}, "attachment": {"adiabatic_electron_affinity": {"the_ion_is": "rearranged", "eV": {"ωB97M-V": 1.22, "PBE0-D3(BJ)": 1.37, "r²SCAN-D4": 1.48, "B2GP-PLYP-D3(BJ)": 1.09}, "agreement": "They agree on its sign, and span 0.39 eV (32% of ωB97M-V's).", "of_which_eV": {"zero-point": 0.05, "spin–orbit": 0.0}}, "anion's_vertical_detachment_energy": {"the_ion_is": "rearranged", "eV": {"ωB97M-V": 2.46, "PBE0-D3(BJ)": 2.46, "r²SCAN-D4": 2.43, "B2GP-PLYP-D3(BJ)": 2.49}, "agreement": "They agree on its sign, and span 0.06 eV (2% of ωB97M-V's).", "of_which_eV": {"spin–orbit": 0.0}}, "the_extra_electron's_orbital_in_the_relaxed_anion_in_ωB97M-V": {"percent_on": {"Ru 4d": 39, "C 2p": 18, "S 3p": 15, "C 2s": 11, "O 2p": 7, "beyond the free atoms' filled and partly filled shells": 6}, "rms_radius_Å": 2.0, "without_that_electron_it_is_a": "singlet"}, "notes": ["At the neutral's structure, Ru(CO)4(SMe2)⁻ isn't bound in these calculations, so no vertical affinity is given.", "Ru(CO)4(SMe2)⁻ has 1 stretched or broken C–S bond (3.35 Å) and 1 new C–C contact at a bonding distance (1.53 Å).", "A spectrum is unlikely to show the adiabatic value, since that form is so unlike the neutral, and a barrier may lie between them.", "In ωB97M-V a doublet form of Ru(CO)4(SMe2)⁻ with its dimethyl sulfide whole, in loosely held pieces, lies 0.32 eV higher at 0 K, and gives an affinity of 0.90 eV.", "With its dipole of 4.7 D in ωB97M-V, the neutral may hold an electron very weakly at its own structure, farther out than these bases reach."]}, "breaking": {"a_threshold_is": "The least energy that an electron has to bring, for two parts at rest in their lowest forms. An ion can appear later than that, since no barrier or rate of breaking is calculated, and attachment happens only at the molecule's resonances, which aren't calculated either. A negative threshold means that the step gives out energy. To break a bond into neutrals or an ion pair, an electron usually has to excite the molecule first, which can take several eV more than the energy given. Only the breaks that are listed were calculated, and another, such as one within a ligand or the loss of H2 or HX, may need less.", "breaks": [{"parts": [{"species": "Ru(CO)3(SMe2)", "name": "tricarbonyl(dimethyl sulfide)ruthenium", "spins": {"Ru(CO)3(SMe2)": "singlet"}, "notes": ["Its ions weren't calculated here."]}, {"species": "CO", "name": "carbon monoxide", "spins": {"CO": "singlet", "CO⁺": "doublet"}, "in_ωB97M-V_eV": {"adiabatic ionisation energy": 14.21}, "notes": ["No form of CO⁻ was found that holds its electron and lies less than 1 eV above CO, in ωB97X-D3(BJ) and without zero-point energy."]}], "thresholds": [{"bond dissociation energy at 0 K": "Ru(CO)4(SMe2) → Ru(CO)3(SMe2) + CO", "eV": {"ωB97M-V": 1.16, "PBE0-D3(BJ)": 1.31, "r²SCAN-D4": 1.36, "B2GP-PLYP-D3(BJ)": 1.26}, "agreement": "They agree on its sign, and span 0.20 eV (17% of ωB97M-V's).", "of_which_eV": {"zero-point": -0.09, "spin–orbit": 0.0}}, {"dissociative ionisation": "e⁻ + Ru(CO)4(SMe2) → Ru(CO)3(SMe2) + CO⁺ + 2 e⁻", "eV": {"ωB97M-V": 15.37, "PBE0-D3(BJ)": 15.28, "r²SCAN-D4": 15.19, "B2GP-PLYP-D3(BJ)": 15.29}, "agreement": "They agree on its sign, and span 0.18 eV (1% of ωB97M-V's).", "of_which_eV": {"zero-point": -0.08, "spin–orbit": 0.0}, "dissociation_energy_of_Ru(CO)4(SMe2)⁺_into_these_in_ωB97M-V_eV": 8.74}]}, {"parts": [{"species": "Ru(CO)4", "name": "tetracarbonylruthenium", "spins": {"Ru(CO)4": "singlet", "Ru(CO)4⁺": "doublet", "Ru(CO)4⁻": "doublet"}, "in_ωB97M-V_eV": {"adiabatic ionisation energy": 7.14, "adiabatic electron affinity": 1.7}}, {"species": "Me2S", "name": "dimethyl sulfide", "spins": {"Me2S": "singlet", "Me2S⁺": "doublet"}, "in_ωB97M-V_eV": {"adiabatic ionisation energy": 8.57}, "notes": ["No form of Me2S⁻ was found that holds its electron and lies less than 1 eV above Me2S, in ωB97X-D3(BJ) and without zero-point energy."]}], "thresholds": [{"bond dissociation energy at 0 K": "Ru(CO)4(SMe2) → Ru(CO)4 + Me2S", "eV": {"ωB97M-V": 1.06, "PBE0-D3(BJ)": 1.14, "r²SCAN-D4": 1.18, "B2GP-PLYP-D3(BJ)": 1.26}, "agreement": "They agree on its sign, and span 0.20 eV (19% of ωB97M-V's).", "of_which_eV": {"zero-point": -0.07, "spin–orbit": 0.0}}, {"dissociative ionisation": "e⁻ + Ru(CO)4(SMe2) → Ru(CO)4⁺ + Me2S + 2 e⁻", "eV": {"ωB97M-V": 8.2, "PBE0-D3(BJ)": 8.62, "r²SCAN-D4": 8.89, "B2GP-PLYP-D3(BJ)": 9.05}, "agreement": "They agree on its sign, and span 0.85 eV (10% of ωB97M-V's).", "of_which_eV": {"zero-point": -0.06, "spin–orbit": 0.0}, "dissociation_energy_of_Ru(CO)4(SMe2)⁺_into_these_in_ωB97M-V_eV": 1.58}, {"dissociative ionisation": "e⁻ + Ru(CO)4(SMe2) → Ru(CO)4 + Me2S⁺ + 2 e⁻", "eV": {"ωB97M-V": 9.63, "PBE0-D3(BJ)": 9.58, "r²SCAN-D4": 9.56, "B2GP-PLYP-D3(BJ)": 9.78}, "agreement": "They agree on its sign, and span 0.22 eV (2% of ωB97M-V's).", "of_which_eV": {"zero-point": -0.11, "spin–orbit": 0.0}, "dissociation_energy_of_Ru(CO)4(SMe2)⁺_into_these_in_ωB97M-V_eV": 3.0}, {"dissociative attachment": "e⁻ + Ru(CO)4(SMe2) → Ru(CO)4⁻ + Me2S", "eV": {"ωB97M-V": -0.63, "PBE0-D3(BJ)": -0.78, "r²SCAN-D4": -0.95, "B2GP-PLYP-D3(BJ)": -0.7}, "agreement": "They agree on its sign, and span 0.32 eV (51% of ωB97M-V's).", "of_which_eV": {"zero-point": -0.11, "spin–orbit": 0.0}, "dissociation_energy_of_Ru(CO)4(SMe2)⁻_into_these_in_ωB97M-V_eV": 0.59}, {"ion pair": "e⁻ + Ru(CO)4(SMe2) → Ru(CO)4⁻ + Me2S⁺ + e⁻", "eV": {"ωB97M-V": 7.93, "PBE0-D3(BJ)": 7.66, "r²SCAN-D4": 7.43, "B2GP-PLYP-D3(BJ)": 7.82}, "agreement": "They agree on its sign, and span 0.50 eV (6% of ωB97M-V's).", "of_which_eV": {"zero-point": -0.15, "spin–orbit": 0.0}}]}], "notes": ["Some or all of the channels that give an ion of Ru(CO)3(SMe2) are missing here, and they may need much less than those given."]}, "structures": [{"species": "Ru(CO)4(SMe2)", "spin": "singlet", "in_ωB97X-D3(BJ)": {"parts": [{"part": "Ru", "count": 1, "Hirshfeld_charge_e": 0.12}, {"part": "CO", "count": 3, "distances_Å": {"Ru–C": 1.941}, "Hirshfeld_charge_e": -0.11}, {"part": "CO", "count": 1, "distances_Å": {"Ru–C": 1.896}, "Hirshfeld_charge_e": -0.04}, {"part": "SMe2", "count": 1, "distances_Å": {"Ru–S": 2.402}, "Hirshfeld_charge_e": 0.26}], "angles_degrees": {"C–Ru–C": [91, 92, 117, 122], "C–Ru–S": [88, 89, 180]}, "zero_point_energy_eV": 3.047, "atoms_Å": "Ru 0.000 0.000 0.000; C -0.717 0.372 -1.764; O -1.143 0.592 -2.805; C 0.773 -1.758 0.273; O 1.230 -2.797 0.437; C 1.686 0.730 -0.467; O 2.703 1.173 -0.742; C -0.182 1.262 1.453; O -0.321 1.998 2.324; C -2.083 -1.373 2.319; S -2.135 -0.933 0.581; C -3.320 0.412 0.639; H -3.070 -1.739 2.634; H -1.341 -2.175 2.426; H -1.776 -0.511 2.928; H -4.296 0.026 0.967; H -2.971 1.207 1.311; H -3.405 0.810 -0.380"}}, {"species": "Ru(CO)4(SMe2)⁺", "spin": "doublet", "⟨S²⟩_in_ωB97M-V": 0.75, "starts_relaxed": {"by the learned potential": 27, "by DFT": 3}, "in_ωB97X-D3(BJ)": {"parts": [{"part": "Ru", "count": 1, "Hirshfeld_charge_e": 0.26, "Hirshfeld_spin": 0.65}, {"part": "CO", "count": 2, "distances_Å": {"Ru–C": 1.973}, "Hirshfeld_charge_e": 0.09, "Hirshfeld_spin": 0.09}, {"part": "CO", "count": 1, "distances_Å": {"Ru–C": 1.951}, "Hirshfeld_charge_e": 0.09, "Hirshfeld_spin": 0.07}, {"part": "CO", "count": 1, "distances_Å": {"Ru–C": 1.991}, "Hirshfeld_charge_e": 0.11, "Hirshfeld_spin": 0.08}, {"part": "SMe2", "count": 1, "distances_Å": {"Ru–S": 2.407}, "Hirshfeld_charge_e": 0.39, "Hirshfeld_spin": 0.05}], "angles_degrees": {"C–Ru–C": [90, 91, 95, 96, 169], "C–Ru–S": [87, 90, 95, 169]}, "zero_point_energy_eV": 3.054, "atoms_Å": "Ru 0.000 0.000 0.000; C -0.382 -0.774 -1.774; O -0.608 -1.248 -2.775; C 1.319 -1.359 0.529; O 2.092 -2.131 0.821; C 1.298 1.229 -0.783; O 2.061 1.930 -1.235; C 0.066 1.004 1.717; O 0.108 1.551 2.703; C -3.334 -0.591 -0.005; S -1.901 -1.155 0.919; C -1.827 -2.880 0.429; H -4.223 -1.105 0.388; H -3.435 0.488 0.169; H -3.222 -0.791 -1.079; H -2.735 -3.379 0.795; H -1.750 -2.989 -0.661; H -0.952 -3.328 0.918"}}, {"species": "Ru(CO)4(SMe2)⁻", "spin": "doublet", "⟨S²⟩_in_ωB97M-V": 0.76, "starts_relaxed": {"by the learned potential": 22, "by DFT": 4}, "in_ωB97X-D3(BJ)": {"parts": [{"part": "Ru", "count": 1, "Hirshfeld_charge_e": 0.21, "Hirshfeld_spin": 0.54}, {"part": "CO", "count": 1, "distances_Å": {"Ru–C": 1.939}, "Hirshfeld_charge_e": -0.15, "Hirshfeld_spin": 0.07}, {"part": "CO", "count": 1, "distances_Å": {"Ru–C": 1.898}, "Hirshfeld_charge_e": -0.13, "Hirshfeld_spin": 0.1}, {"part": "CO", "count": 1, "distances_Å": {"Ru–C": 1.886}, "Hirshfeld_charge_e": -0.19, "Hirshfeld_spin": 0.12}, {"part": "CO", "count": 1, "distances_Å": {"Ru–C": 2.117}, "Hirshfeld_charge_e": -0.34, "Hirshfeld_spin": 0.01}, {"part": "SMe2", "count": 1, "distances_Å": {"Ru–S": 2.393}, "Hirshfeld_charge_e": -0.41, "Hirshfeld_spin": 0.16}], "angles_degrees": {"C–Ru–C": [86, 90, 96, 97, 98, 172], "C–Ru–S": [83, 92, 109, 151]}, "zero_point_energy_eV": 2.994, "atoms_Å": "Ru 0.000 0.000 0.000; C -0.187 1.929 -0.056; O -0.296 3.075 -0.083; C -0.993 -0.279 1.593; O -1.508 -0.423 2.612; C 1.731 0.000 0.749; O 2.770 -0.009 1.260; C 0.252 -2.091 -0.216; O -0.117 -2.941 0.582; C 0.976 -2.553 -1.482; S -1.457 -0.279 -1.878; C -2.327 1.276 -2.199; H 0.442 -2.177 -2.369; H 1.983 -2.103 -1.502; H 1.051 -3.653 -1.510; H -3.041 1.122 -3.024; H -2.893 1.607 -1.314; H -1.637 2.084 -2.490"}}], "notes_on_the_results": {"doubts": ["ωB97M-V lies 0.41 eV outside the other functionals' range for e⁻ + Ru(CO)4(SMe2) → Ru(CO)4⁺ + Me2S + 2 e⁻, so the main value is unsure. In smaller compounds of transition metals where it did so, CCSD(T) usually lay towards the others."]}, "run_times": ["ωB97X-D3(BJ) relaxations of a neutral species, with its vibrations, and its single points in four functionals and with spin–orbit coupling, and its ions at that structure, its Hartree–Fock orbitals and its dipole in small fields, in PySCF (18 atoms): 1,163 s on 16 vCPUs (AMD EPYC).", "search over the ions' shapes, conformers and spins, with the learned potential OrbMol-v2, 3 runs (9 to 18 atoms): 23 to 158 s each on 4 vCPUs (AMD EPYC, Intel Xeon).", "ωB97X-D3(BJ) relaxations of a cation, with its vibrations, and its single points in four functionals and with spin–orbit coupling, in PySCF (18 atoms): 1,405 s on 16 vCPUs (AMD EPYC).", "ωB97X-D3(BJ) relaxations of an anion, with its vibrations, and its single points in four functionals and with spin–orbit coupling, in PySCF (18 atoms): 1,718 s on 16 vCPUs (AMD EPYC).", "ωB97X-D3(BJ) relaxations of an anion, with its vibrations, and its single points in four functionals and with spin–orbit coupling, in PySCF, 2 runs (9 to 18 atoms): 1,226 to 3,495 s each on 8 vCPUs (AMD EPYC, Intel Xeon).", "ωB97X-D3(BJ) relaxations of a neutral species, with its vibrations, and its single points in four functionals and with spin–orbit coupling, in PySCF (16 atoms): 726 s on 8 vCPUs (AMD EPYC).", "ωB97X-D3(BJ) relaxations of a neutral species, with its vibrations, and its single points in four functionals and with spin–orbit coupling, and its ions at that structure, its Hartree–Fock orbitals and its dipole in small fields, in PySCF, 2 runs (2 to 9 atoms): 21 to 157 s each on 4 vCPUs (AMD EPYC).", "ωB97X-D3(BJ) relaxations of a cation, with its vibrations, and its single points in four functionals and with spin–orbit coupling, in PySCF, 2 runs (2 to 9 atoms): 26 to 149 s each on 4 vCPUs (AMD EPYC).", "ωB97X-D3(BJ) relaxations of an anion, in PySCF, 2 runs (2 to 9 atoms): 14 to 109 s each on 4 vCPUs (AMD EPYC).", "ωB97X-D3(BJ) relaxations of a neutral species, with its vibrations, and its single points in four functionals and with spin–orbit coupling, and its ions at that structure, its Hartree–Fock orbitals and its dipole in small fields, in PySCF (9 atoms): 1,235 s on 8 vCPUs (AMD EPYC).", "ωB97X-D3(BJ) relaxations of a cation, with its vibrations, and its single points in four functionals and with spin–orbit coupling, in PySCF (9 atoms): 1,551 s on 8 vCPUs (AMD EPYC)."]}